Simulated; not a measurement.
{"formula": "La2ZnAl2", "space_group": "C2/m", "property": "electric field gradients and quadrupole couplings", "method": {"name": "r²SCAN", "program": "dft", "known_error": "In our tests on 74 crystals, none a known magnet or with a U, 83 quadrupole couplings lay typically 10% from the measured ones, but small ones can be far off, and in four salts with nearly degenerate d orbitals Fe's Mössbauer splittings were mostly 1.6 to 3 times too large."}, "notes": ["The gradients are for atoms at rest. Vzz is the tensor's principal value of largest size. A coupling is the size of eQVzz/h, for the isotope's tabulated quadrupole moment Q (Stone, IAEA, INDC(NDS)-0833, 2021). A site's number counts its element's sites in the structure's order.", "The gradients are those of the magnetic state, whose order, uneven filling of the orbitals or slight distortion can give a site a gradient or an asymmetry that the structure's symmetry forbids. Where it makes a site's atoms differ, the largest is given. An NQR line leaves out the hyperfine field of that order, which would split it."], "caution": "Some of these results are doubtful; see the notes after them.", "structure": {"cell": {"a": 11.018, "b": 4.722, "c": 11.238, "beta": 118.91}, "sites": [["La", "4i", 0.0175, 0, 0.3331], ["La", "4i", 0.1831, 0, 0.093], ["Zn", "4i", 0.2713, 0, 0.6467], ["Al", "4i", 0.3587, 0, 0.4418], ["Al", "4i", 0.4971, 0, 0.121]], "relaxed_in": "r²SCAN", "starting_structure": "a calculated one from the Alexandria database"}, "values": {"sites": {"La1": {"Vzz_1e21_V_per_m2": 10.1, "asymmetry": 0.3, "isotope": "139La", "quadrupole_coupling_size_MHz": 50.5, "highest_NQR_line_MHz": 10.7}, "La2": {"Vzz_1e21_V_per_m2": 6.0, "asymmetry": 0.54, "isotope": "139La", "quadrupole_coupling_size_MHz": 29.9, "highest_NQR_line_MHz": 6.21}, "Zn": {"Vzz_1e21_V_per_m2": 2.41, "asymmetry": 0.73, "isotope": "67Zn", "quadrupole_coupling_size_MHz": 7.11, "highest_NQR_line_MHz": 1.97}, "Al1": {"Vzz_1e21_V_per_m2": 1.03, "asymmetry": 0.04, "Vzz_axis": "at 80° to its shortest bond (to Zn)", "isotope": "27Al", "quadrupole_coupling_size_MHz": 3.64, "highest_NQR_line_MHz": 1.09}, "Al2": {"Vzz_1e21_V_per_m2": -1.03, "asymmetry": 0.89, "Vzz_axis": "along b", "isotope": "27Al", "quadrupole_coupling_size_MHz": 3.66, "highest_NQR_line_MHz": 0.986}}}, "ground_state": {"method": "r²SCAN", "program": "dft", "energy_above_hull_meV_per_atom": 26, "magnetic_order": "antiferromagnetic"}, "notes_on_the_results": {"notes": ["By Löwdin's projections, Al1's p orbital along the axis of Vzz holds 0.83 electrons, and the two across it 0.90 each on average; Al2's p orbital along the axis of Vzz holds 0.85 electrons, and the two across it 0.83 each on average. These counts move charge from anions to cations, so they compare only between sites with like neighbours, and to about 0.03 electron. In our tests an imbalance of under 0.2 electron followed the gradient poorly.", "At La1, La2 and Zn, a coarser mesh of k-points may change the gradient by up to a quarter, or by 0.04 × 10²¹ V/m² where it is small.", "Where the asymmetry is near 1, Vzz's sign and axis say little.", "The remaining notes are on the crystal's structure and ground state.", "Each spin is spread over several atoms or lies between them. The spin density's absolute value adds up to 0.48 μB per formula unit, and the moments within atomic spheres, without their signs, to 0.12. The state that counts as parallel spins has a net moment of 0.27 μB per formula unit, though part of that state's own spin density is opposed, so that its absolute value adds up to 0.40. DFT often gives a metal weak moments that the real one lacks, so this one's may not be real."]}, "run_times": {"this_property": ["r²SCAN single point with electric field gradients, 2 runs (20 atoms, spin-polarised): 7.5 min (384 k-points) and 13 min (180 k-points) on 16 vCPUs (Intel Xeon).", "r²SCAN single point with electric field gradients (20 atoms, 384 k-points, spin-polarised): 5.6 min on 32 vCPUs (Intel Xeon).", "r²SCAN single point with electric field gradients (20 atoms, 180 k-points, spin-polarised): 14 min on 4 vCPUs (Intel Xeon).", "r²SCAN single point (20 atoms, 240 k-points, spin-polarised): 24 min on 4 vCPUs (Intel Xeon).", "r²SCAN single point (20 atoms, 240 k-points, spin-polarised): 17 min on 16 vCPUs (Intel Xeon).", "Together these used 15 vCPU-hours."]}}